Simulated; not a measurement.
{"formula": "MnF2", "space_group": "P4_2/mnm", "property": "the gap and the moments in a hybrid functional", "method": {"name": "a hybrid functional, starting from the crystal as relaxed in r²SCAN+U (U = 1.7 eV on Mn)", "program": "dft", "settings": {"hybrid": "r2SCANh"}, "run_in": "r²SCANh", "as_run": ["The DFT code calculated the crystal as relaxed in r²SCAN+U, with no atom moved and in its magnetic order, in r²SCANh, which has 10% exact exchange at every range, with the rest of exchange and correlation from r²SCAN."], "in_general": "Bands and any moments are made self-consistent in the hybrid from the ground state's magnetic order, with atoms held and without spin–orbit coupling. The less a crystal screens, the more exact exchange it needs. In our tests against 125 nonmagnetic solids' measured gaps, HSE06 was mostly nearer where PBE0 gave under 5 eV, which averaged 0.5 too wide. PBE0 was nearer above. Beyond 6.5 eV both fell short. The DFT code gives the levels and the moments, and our own scripts find the band edges among them."}, "notes": ["The DFT code calculated the crystal as relaxed in r²SCAN+U, with no atom moved and in its magnetic order, in r²SCANh, which has 10% exact exchange at every range, with the rest of exchange and correlation from r²SCAN."], "structure": {"cell": {"a": 4.887, "c": 3.319}, "sites": [["Mn", "2a", 0, 0, 0], ["F", "4f", 0.3051, 0.3051, 0]], "relaxed_in": "r²SCAN+U (U = 1.7 eV on Mn)", "starting_structure": "a measured one from the Crystallography Open Database"}, "values": {"band_gap_by_r²SCANh_in_eV": 4.23}, "notes_on_the_results": {"notes": ["Band gap (r²SCANh): 4.23 eV, indirect, from X to Γ. The least direct gap is 4.26 eV, at Γ. r²SCAN+U's own gap is 3.65 eV, and its least direct gap is 3.69 eV.", "Moments in r²SCANh: Mn 4.27 (4.26 before) μB, with a net moment of 0.00 μB per formula unit."]}, "run_times": {"this_calculation": ["r²SCANh single point with band energies (6 atoms, 64 k-points, bands at 2 k-points, spin-polarised): 19 s on 16 vCPUs (Intel Xeon)."]}}